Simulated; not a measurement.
{"formula": "Mg2HgZnS4", "space_group": "I-42m", "property": "point defect", "of": {"defect": "interstitial H"}, "method": {"name": "r²SCAN supercell at one k-point, searched from several starting structures in PBEsol, corrected for its size, and set against HSE06's band edges", "program": "VASP 6.6.1, with our DFT code for the band edges and the permittivity, and pydefect 0.10.1 for the correction"}, "notes": ["Charges from +1 to −1 were calculated, in a supercell of 48 atoms whose images lie 10.6 Å apart. There, at one mean-value k-point, away from Γ, VASP relaxed ten defect structures with PBEsol, and then, with r²SCAN, the best at each charge that the defect held. A relaxation stops, often at its first step in the second functional, once it is predicted to gain under 4 meV more in the first or 8 meV in the second, and that gain is counted. One that runs out of steps may have up to 50 meV left. The size correction (after Kumagai and Oba) uses a static permittivity of 9.2 to 9.3 by axis.", "Only its likeliest places were calculated, so a lower one may have been missed. Only the nearest neighbours are listed, so longer bonds may be left out. HSE06 often makes so wide a gap too narrow, by a few tenths of an eV or, in the widest, by over 2 eV, so levels may lie further from one edge or both than is given, and one just inside the true gap may be missed. The edges' error also passes into the formation energies of charged states, and of those with a shallow or localised carrier.", "The remaining notes are on the crystal's structure and ground state.", "The gap in r²SCAN is typically 20 to 30% too narrow, by our tests."], "caution": "Some of these results are doubtful; see the notes after them.", "values": {"host_band_gap_eV": 2.79, "stable_charges": null, "transition_levels": [{"charges": "+1/0", "above_valence_band_eV": null, "below_conduction_band_eV": null}, {"charges": "0/-1", "above_valence_band_eV": null, "below_conduction_band_eV": null}], "formation_energy_with_fermi_level_at_valence_band_top_eV": {"+1": -0.29, "0": null, "-1": 4.42}, "formation_energy_with_fermi_level_in_mid_gap_eV": null, "growth_for_these_energies": {"favours_the_defect": "most", "chemical_potentials_from_elements_at_0_K_eV": {"H": -0.71}, "in_equilibrium_with": ["H₂ gas at 1000 K and 1 bar"]}, "unpaired_electrons": {"+1": 0, "0": 1, "-1": 0}}, "structure": {"cell": {"a": 5.691, "c": 11.155}, "sites": [["Mg", "4d", 0, 0.5, 0.25], ["Hg", "2a", 0, 0, 0], ["Zn", "2b", 0, 0, 0.5], ["S", "8i", 0.2326, 0.2326, 0.374]], "relaxed_in": "r²SCAN", "starting_structure": "a calculated one from the Alexandria database"}, "ground_state": {"method": "r²SCAN", "program": "our DFT code", "energy_above_hull_meV_per_atom": 29, "magnetic_order": "none"}, "notes_on_the_results": {"notes": ["Aligned by the mean electrostatic potential, HSE06's valence-band top lies 0.43 eV below r²SCAN's, and its conduction-band bottom 0.18 eV above r²SCAN's, whose gap is 2.18 eV with the supercell's settings. These values leave out spin–orbit coupling, which hardly changes the ground state's gap. Unless it is said below, a deep level stays put while those edges move, so its depth changes by that edge's shift.", "The charges' crossing (+1/−1) lies 2.35 eV above the valence-band top.", "At a charge of +1, it has 1 S at 1.37 Å, and one Hg atom has moved 0.8 Å away from it. At a charge of −1, it has 1 Hg at 2.00 Å and 2 Mg at 2.03 Å. At a charge of 0 the defect has the localised electron. 37% of its orbital is on one Hg, with 51% in all on four S nearby. The Hg's 3 bonds to S, of 2.48 Å, lengthen by between 0.15 and 0.19 Å. The Hg moves 0.52 Å relative to those neighbours.", "The following capture's numbers are only for information, and aren't settled, since the energy of one of its two charges isn't. At a charge of 0 the defect can capture a hole from the valence-band top, which frees 2.24 eV. The atoms then move, by 6.6 amu^½ Å in mass-weighted distance, and give 0.83 eV to phonons, so the emission peaks at 1.41 eV. Of that relaxation, 0.17 eV is the correction for the cell's size, mostly for the ions' polarisation beyond it. The motion and its forces are only those within the cell. By the forces that set off that motion, the phonons' mean energy is 75 meV, and so the Huang–Rhys factor is 11. That makes the band 0.59 eV wide at half its height in the cold, and 0.62 eV at 300 K. The two states' parabolas cross 0.60 eV up, which is the classical barrier to capture without light. Any error in HSE06's gap passes into these energies.", "At a charge of 0 the electron is loosely trapped. In our tests such ones came out up to 1.1 eV deeper than in HSE06, so that charge's energy and levels aren't settled. That charge may be the lowest in mid-gap, so the energy there isn't settled.", "These numbers aren't settled, and are only for information. The charges that came out stable are +1, 0 and −1. With the Fermi level at the valence-band top, the formation energy came out at 1.95 eV at a charge of 0. A localised carrier's energy is from an orbital of the distorted cell without it, and moves with its band edge from r²SCAN to HSE06. Counted from the valence-band top, the runs put the level (+1/0) at 2.24 eV and the level (0/−1) at 2.47 eV. In mid-gap the formation energy came out at 1.11 eV.", "H₂ is taken as no richer than at 1000 K and 1 bar, and all else is at 0 K. Steam and hydrogen's other gaseous compounds are counted only as solids at 0 K, so in a crystal that hydrogen reduces easily the true formation energy is higher. With the Fermi level less than 0.29 eV above the valence-band top its energy is below zero, so it would form until it had pushed the Fermi level back."], "on_the_method": {"known_error": "This sort of defect wasn't checked systematically, but donors' levels deeper than 0.1 eV were 0.4 eV from measured ones on average, and anion vacancies' 0.6 eV; formation energies were 0.5 eV off for Schottky and Frenkel pairs, nearly all in halides, and a like calculation of neutral oxygen vacancies was 0.8 eV off."}}, "run_times": {"this_property": ["Our DFT code, r²SCAN single point (8 atoms, 75 k-points): 4 s on 4 vCPUs (AMD EPYC).", "Our DFT code, HSE06 single point (8 atoms, 75 k-points): 25 s on 16 vCPUs (AMD EPYC).", "Our DFT code, r²SCAN single point with band energies (8 atoms, 5×5×5 k-mesh, bands at 4 k-points): 6 s on 4 vCPUs (AMD EPYC).", "Our DFT code, r²SCAN DFPT Γ-point phonons, permittivity and Born charges with their ground state (8 atoms, 75 k-points, further k-points of its own for the field's response): 23 s on 16 vCPUs (AMD EPYC).", "pydefect, finite-size charge corrections, 14 runs: 2 to 3 s each on 4 vCPUs, summing to 35 s.", "Its runs, timed or not, include those on the perfect crystal, and any on an element, but not those behind its hull of competing phases."]}}